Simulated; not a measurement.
{"formula": "Mo2Ga2C", "space_group": "P6_3/mmc", "property": "Bader charges", "method": {"name": "r²SCAN, with Bader's analysis of the density", "program": "our DFT code", "known_error": "In our tests on over 100 crystals, our DFT code's and VASP's mean charges of an element differed by 0.01 e in the median, and by about 0.3 e at most, in perchlorates, where our DFT code's match a calculation with all the electrons."}, "notes": ["A Bader charge is not an oxidation state: in a salt it's usually smaller, and in an alloy it also counts how the atoms share the space.", "Our own script averages the atoms' charges, and gives any maximum of the density on a bond between two like atoms of a non-metal or metalloid to those atoms.", "Electrons between the atoms, as in an electride, count as an atom's unless the density has a maximum there."], "structure": {"cell": {"a": 3.048, "c": 17.961}, "sites": [["Mo", "4f", "1/3", "2/3", 0.0652], ["Ga", "4f", "1/3", "2/3", 0.6817], ["C", "2a", 0, 0, 0]], "relaxed_in": "r²SCAN", "starting_structure": "a calculated one from the Materials Cloud three-dimensional crystals database, as copied in the data set Massive Atomic Diversity"}, "values": {"mean_charges_e": {"Mo": 0.79, "Ga": -0.06, "C": -1.47}, "mean_basin_volumes_Å3": {"Mo": 14.0, "Ga": 17.6, "C": 9.1}}, "ground_state": {"method": "r²SCAN", "program": "our DFT code", "energy_above_hull_meV_per_atom": 22, "magnetic_order": "none"}, "run_times": {"this_property": ["Our DFT code, r²SCAN single point with Bader charges (10 atoms, 768 k-points): 34 s on 4 vCPUs (AMD EPYC)."]}}